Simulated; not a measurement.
{"formula": "NaTc12Br25", "space_group": "P-1", "property": "spin–orbit splittings at the band edges", "method": {"name": "r²SCAN with spin–orbit coupling", "program": "dft", "known_error": "In our tests on 11 semiconductors with no atom heavier than tellurium, r²SCAN's split-off energies were typically 5% under the measured ones (in Carrier and Wei, arXiv:cond-mat/0403409), while its gaps are usually too narrow, and its spin splittings have had only one test against measurement (Sakano et al., arXiv:1205.3005)."}, "notes": ["The bands, and so the gap, were made self-consistent with spin–orbit coupling, with no atom moved.", "The crystal has an inversion, which with time reversal keeps every level twofold, so no band's spins are split.", "Coordinates of k are in the reciprocal axes of the conventional cell.", "The remaining notes are on the crystal's structure and ground state.", "The gap of a halide in r²SCAN+rVV10 is typically 25 to 35% too narrow, by our tests."], "structure": {"cell": {"a": 9.514, "b": 10.536, "c": 11.236, "alpha": 83.9, "beta": 74.32, "gamma": 87}, "sites": [["Na", "1a", 0, 0, 0], ["Tc", "2i", 0.2513, 0.1178, 0.2799], ["Tc", "2i", 0.2654, 0.2984, 0.428], ["Tc", "2i", 0.3257, 0.2524, 0.1206], ["Tc", "2i", 0.3426, 0.4312, 0.266], ["Tc", "2i", 0.4304, 0.7268, 0.8091], ["Tc", "2i", 0.4925, 0.1412, 0.3532], ["Br", "1e", 0.5, 0.5, 0], ["Br", "2i", 0.0311, 0.2179, 0.412], ["Br", "2i", 0.0927, 0.957, 0.2332], ["Br", "2i", 0.1281, 0.4154, 0.6036], ["Br", "2i", 0.1391, 0.4287, 0.1645], ["Br", "2i", 0.1578, 0.7444, 0.8848], ["Br", "2i", 0.23, 0.2066, 0.9405], ["Br", "2i", 0.2685, 0.6525, 0.3149], ["Br", "2i", 0.2901, 0.9744, 0.5916], ["Br", "2i", 0.4056, 0.5261, 0.7206], ["Br", "2i", 0.435, 0.8447, 0.9862], ["Br", "2i", 0.4463, 0.9505, 0.26], ["Br", "2i", 0.4714, 0.2788, 0.524]], "relaxed_in": "r²SCAN+rVV10", "starting_structure": "a measured one from the Crystallography Open Database"}, "values": {"r²SCAN_gap_without_the_coupling_eV": 1.2, "r²SCAN_gap_with_the_coupling_eV": 1.18, "valence_top_at": "zone-boundary point k = (0, 0.5, 0.5)", "conduction_bottom_at": "zone-boundary point k = (0, 0.5, 0)", "valence_spin_splitting_meV": 0, "valence_spin_splitting_coefficient_α_eV_Å": 0, "conduction_spin_splitting_meV": 0, "conduction_spin_splitting_coefficient_α_eV_Å": 0}, "ground_state": {"method": "r²SCAN+rVV10", "program": "dft", "energy_above_hull_meV_per_atom": 0, "magnetic_order": "none"}, "notes_on_the_results": {"notes": ["Without the coupling, neither edge is a threefold level that lies clear of the other bands, so no split-off energy is given."]}, "run_times": {"this_property": ["r²SCAN single point, 2 runs (38 atoms): 11 s (12 k-points) and 23 s (36 k-points) on 16 vCPUs (AMD EPYC).", "r²SCAN single point with band energies, 2 runs (38 atoms, 12 k-points): 47 s (bands at 52 k-points) and 63 s (bands at 69 k-points) on 16 vCPUs (AMD EPYC).", "r²SCAN+SOC single point with band energies (38 atoms, 12 k-points, with a search for the band edges over many further k-points): 74 s on 16 vCPUs (AMD EPYC).", "Together these used 58 vCPU-minutes."]}}